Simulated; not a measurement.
{"formula": "Zr3Ni4Sb2As2", "space_group": "I-42m", "property": "refractive index and optical absorption", "method": {"name": "r²SCAN by independent particles, moved to HSE06's gap, without excitons, local fields, phonons or spin–orbit coupling", "program": "dft", "known_error": "In our tests on 54 crystals with direct gaps over 1.2 eV, it missed the refractive index measured below the gap by 3% on average, while Abbe numbers were about a quarter too high, and absorption near the edge was often only half the measured."}, "notes": ["The onsets share the error of HSE06's gap. In our tests on eight compounds of Cr, Fe, Co or Ni without moments, HSE06's gap was always wider than the measured one, by 0.5 to 2.3 eV, about as much as it lay above plain r²SCAN's.", "Coordinates of k are in the reciprocal axes of the conventional cell."], "caution": "Some of these results are doubtful; see the notes after them.", "values": {"refractive_index_at_long_wavelengths": 4.09, "electronic_permittivity": 16.8, "refractive_index_at_589_nm": 4.74, "refractive_index_at_589_nm_by_polarisation": {"across c": 4.8, "along c": 4.63}, "birefringence_at_long_wavelengths": 0.121, "birefringence_at_589_nm": 0.163, "abbe_number": null, "onset_of_direct_absorption_at_1_per_μm_eV": 1.36, "onset_above_band_gap_eV": 0.59, "onset_of_direct_absorption_at_10_per_μm_eV": 1.66, "direct_absorption_at_589_nm_per_μm": 32, "efficiency_of_an_ideal_solar_cell_0.5_μm_thick_by_direct_absorption_percent": 15.1}, "structure": {"cell": {"a": 5.995, "c": 11.486}, "sites": [["Zr", "2a", 0, 0, 0], ["Zr", "4d", 0, 0.5, 0.25], ["Ni", "8i", 0.2433, 0.2433, 0.1225], ["Sb", "4e", 0, 0, 0.2653], ["As", "4c", 0, 0.5, 0]], "relaxed_in": "r²SCAN", "starting_structure": "a calculated one from the Open Quantum Materials Database"}, "ground_state": {"method": "r²SCAN", "program": "dft", "energy_above_hull_meV_per_atom": 70, "magnetic_order": "none"}, "notes_on_the_results": {"notes": ["Every transition is moved up by 0.31 eV, which makes the least direct gap 1.36 eV, as in HSE06. The band gap in HSE06 is 0.77 eV, and without phonons nothing is absorbed between the two.", "The transition across r²SCAN's least direct gap, at the zone-boundary point k = (0, 0, 1), is allowed: its Kane energy 2|p|²/m is 1.02 eV, as a mean over polarisations (1.5 across c and 0.00 along c). That is summed over the 2 transitions within about 0.03 eV of the lowest.", "Up to 8 eV, the mean ε₂, smoothed by 0.1 eV, has peaks of 21 at 2.8 eV and 18 at 3.7 eV.", "Light of 589 nm lies above the direct gap, so the index there is the real part of a complex one, which we haven't tested and which can change fast with the wavelength. The mean index doesn't rise from 656 nm to 486, where it is 5.21 and 4.56, so it has no Abbe number.", "Sunlight (AM1.5G) offers 56.2 mA/cm² above the band gap of 0.77 eV, of which a film 500 nm thick on a mirror, with no reflection at its front, absorbs 34.2 by direct transitions. With only the radiative loss of a perfect absorber with that gap, a film's efficiency would be 15.1%. With so indirect a gap a real film also absorbs with a phonon's help, as silicon does, and could be far more efficient.", "Spin–orbit coupling, which is left out, narrows the least direct gap by 0.05 eV, and may move the onsets by as much.", "The remaining notes are on the crystal's structure and ground state.", "Without spin–orbit coupling, a narrow gap in r²SCAN of a compound of Sb, Te, Hg or Tl can be too wide as well as too narrow."]}, "run_times": {"this_property": ["HSE06 single point with band energies (11 atoms, 75 k-points, bands at 9 k-points): 37 s on 16 vCPUs (AMD EPYC).", "r²SCAN single point with independent-particle optics (11 atoms, 147 k-points, 160 bands, k·p interpolation between the k-points): 95 s on 4 vCPUs (AMD EPYC).", "r²SCAN single point with independent-particle optics (11 atoms, 147 k-points, 1 k-point for the optics, 51 empty bands): 33 s on 4 vCPUs (AMD EPYC).", "Together these used 18 vCPU-minutes."]}}